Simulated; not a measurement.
{"formula": "Ni5Zn", "space_group": "Cmmm", "property": "electric field gradients and quadrupole couplings", "method": {"name": "r²SCAN", "program": "our DFT code", "known_error": "In our tests on 74 crystals, none a known magnet or with a U, 83 quadrupole couplings lay typically 10% from the measured ones, but small ones can be far off, and in four salts with nearly degenerate d orbitals Fe's Mössbauer splittings were mostly 1.6 to 3 times too large."}, "notes": ["The gradients are for atoms at rest. Vzz is the tensor's principal value of largest size. A coupling is the size of eQVzz/h, for the isotope's tabulated quadrupole moment Q (Stone, IAEA, INDC(NDS)-0833, 2021). A site's number counts its element's sites in the structure's order.", "The gradients are those of the magnetic state, whose order, uneven filling of the orbitals or slight distortion can give a site a gradient or an asymmetry that the structure's symmetry forbids. Where it makes a site's atoms differ, the largest is given. An NQR line leaves out the hyperfine field of that order, which would split it.", "The remaining notes are on the crystal's structure and ground state.", "r²SCAN can give a metal moments that are too large, or that the real one lacks, and can choose the wrong order."], "caution": "Some of these results are doubtful; see the notes after them.", "values": {"sites": {"Ni1": {"Vzz_1e21_V_per_m2": 1.36, "asymmetry": 0.41, "isotope": "61Ni", "quadrupole_coupling_size_MHz": 5.34, "highest_NQR_line_MHz": 2.75}, "Ni2": {"Vzz_1e21_V_per_m2": 0.85, "asymmetry": 0.49, "isotope": "61Ni", "quadrupole_coupling_size_MHz": 3.33, "highest_NQR_line_MHz": 1.73}, "Ni3": {"Vzz_1e21_V_per_m2": 0.61, "asymmetry": 0.02, "isotope": "61Ni", "quadrupole_coupling_size_MHz": 2.4, "highest_NQR_line_MHz": 1.2}, "Zn": {"Vzz_1e21_V_per_m2": -0.03}}}, "structure": {"cell": {"a": 3.515, "b": 10.533, "c": 3.514}, "sites": [["Ni", "2a", 0, 0, 0], ["Ni", "4i", 0, 0.3307, 0], ["Ni", "4j", 0, 0.1692, 0.5], ["Zn", "2c", 0.5, 0, 0.5]], "relaxed_in": "r²SCAN", "starting_structure": "a calculated one from the Alexandria database"}, "ground_state": {"method": "r²SCAN", "program": "our DFT code", "energy_above_hull_meV_per_atom": 17, "magnetic_order": "ferromagnetic"}, "notes_on_the_results": {"notes": ["The gradient at Ni1, Ni2 and Ni3 is less sure than the known error says. In our repeats of gradients over 0.3 × 10²¹ V/m² that passed our other checks, our DFT code's and VASP's sizes differed by over a quarter at 17 of 48 sites of Ni and 12 of 44 of Ir, against 4% of all others.", "At Ni1, Ni2 and Ni3, a coarser mesh of k-points may change the gradient by up to a quarter, or by 0.04 × 10²¹ V/m² where it is small.", "At Zn the asymmetry comes out as 0.66, with Vzz along b, and 67Zn's coupling and highest NQR line as 0.092 and 0.026 MHz. Only Vzz is given as a value, and it shows only that the gradient is near zero, since in a metal so small a one may be mostly the k-mesh's noise."]}, "run_times": {"this_property": ["Our DFT code, r²SCAN single point with electric field gradients, 2 runs (6 atoms, spin-polarised): 53 s (2,808 k-points) and 1.7 min (6,048 k-points) on 16 vCPUs (AMD EPYC)."]}}